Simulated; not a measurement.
{"formula": "AuSb2Xe2F12", "space_group": "P-1", "property": "Mössbauer parameters", "of": {"nucleus": "197Au"}, "method": {"name": "r²SCAN+rVV10", "program": "dft", "known_error": "Those of linear gold(I) were 11 to 38% too small, and those of square-planar gold(III) up to 1.9 mm/s off, most of all where the measured one is near zero. These runs use the DFT code's usual PAW data, as the ground state did."}, "notes": ["The hyperfine field rests on the calculated magnetic order, leaves out its orbital and dipolar parts, which can be as large, and isn't given as a value. It has hardly been tested at this nucleus, and may be several times off.", "Spin–orbit coupling is left out, which can move the gradients at and beside Au, Sb and Xe. In our tests it moved some heavy elements' by next to nothing, and Bi's in Bi₂Se₃ by over half.", "The gradients are those of the magnetic state, whose order, uneven filling of the orbitals or slight distortion can give a site a gradient or an asymmetry that the structure's symmetry forbids.", "The line was fitted to shifts from −1.47 to +2.45 mm/s, so one outside that range may be further off.", "The remaining notes are on the crystal's structure and ground state.", "Without a U, the gap in r²SCAN+rVV10 of a compound with moments on an open d shell can be several times too narrow.", "r²SCAN+rVV10 can choose the wrong magnetic order, or give one to a crystal that really has none."], "caution": "The crystal's structure or ground state is in some doubt; see the notes after the results.", "values": {"sites": {"Au": {"isomer_shift_mm_per_s": null, "quadrupole_splitting_mm_per_s": -1.75, "Vzz_1e21_V_per_m2": -15.0, "asymmetry": 0.8, "Vzz_axis": "at 89° to its shortest bond (to F)", "contact_hyperfine_field_T": null}}}, "structure": {"cell": {"a": 5.111, "b": 7.622, "c": 7.81, "alpha": 93.03, "beta": 89.8, "gamma": 100.1}, "sites": [["Au", "1a", 0, 0, 0], ["Sb", "2i", 0.4495, 0.6965, 0.7503], ["Xe", "2i", 0.0561, 0.7994, 0.2724], ["F", "2i", 0.1405, 0.6531, 0.8851], ["F", "2i", 0.2215, 0.2347, 0.3573], ["F", "2i", 0.277, 0.5844, 0.5517], ["F", "2i", 0.3776, 0.1726, 0.0385], ["F", "2i", 0.3584, 0.9189, 0.7014], ["F", "2i", 0.4493, 0.5132, 0.1804]], "relaxed_in": "r²SCAN+rVV10", "starting_structure": "a calculated one from the Materials Project"}, "ground_state": {"method": "r²SCAN+rVV10", "program": "dft", "energy_above_hull_meV_per_atom": 0, "magnetic_order": "antiferromagnetic"}, "notes_on_the_results": {"notes": ["The parameters are for atoms at rest. Velocities are for the γ ray of 77.3 keV. The splitting has the sign of eQVzz, for the ground level's tabulated quadrupole moment Q of +547 mb (Stone, IAEA, INDC(NDS)-0833, 2021).", "At Au the isomer shift comes out as −4.54 mm/s.", "At Au the calculation gives a contact hyperfine field of size 131.9 T.", "By Löwdin's projections in the DFT code, Au's d orbitals hold 9.39 electrons, and dxy + dx²−y² − (dxz + dyz)/2 − dz² is −0.49, with z along the axis of Vzz. These counts move charge from anions to cations, so they compare only between sites with like neighbours, and to about 0.03 electron. A positive imbalance makes Vzz more positive, but uneven p orbitals, which aren't counted, often outweigh it.", "The isomer shift is against a source in Pt, from the density at the nucleus by a straight line that is fitted to the measured shifts of 12 sites. It misses those by nearly a fifth of their range, so the shift isn't given as a value.", "The remaining notes are on the crystal's structure and ground state.", "The crystal's relaxation moved far from the starting structure."]}, "run_times": {"this_property": ["r²SCAN+rVV10 single point with electric field gradients (34 atoms, 80 k-points, spin-polarised): 3.3 min on 16 vCPUs (Intel Xeon).", "r²SCAN+rVV10 single point (34 atoms, 80 k-points, spin-polarised): 3.2 min on 16 vCPUs (Intel Xeon).", "Together these used 1.7 vCPU-hours."]}}